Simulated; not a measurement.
{"title": "Diffusion of Si through AuAl₂, by Al vacancies", "series": ["Guests in AuAl₂, on the Al site", "Si in intermetallic compounds, on a host atom's site"], "method": "Plane-wave PAW DFT in our DFT code, in a neutral periodic cell of the ideal crystal, of fixed size, at 0 K, with no zero-point energy or spin–orbit coupling. The learned potential PET-MAD-S 1.6 proposed starting structures, and gives none of the values. r²SCAN relaxed them with quicker settings: a 2×2×2 k-mesh, a smearing of 0.2 eV, coarser grids, larger cores for a host's late metals, and plane waves that fade out around 390 eV. r²SCAN's energies are single points at those structures, on a 6×6×6 mesh (interpolated from a coarser one) with that cutoff at 450 eV and a search for lower electronic and magnetic states, and are extrapolated from a smearing of 0.1 eV to none. PBEsol, RPBE and optB86b-vdW gave single points on the coarse mesh, with spin only where r²SCAN has moments and with those structures stretched to each one's own lattice, and take r²SCAN's correction for the mesh.", "search": "The potential found 11 forms and tried 62 paths between them. r²SCAN then made 15 relaxations, screened the saddles that could matter by single points, and made 9 climbing-image elastic bands, from bent starts. No saddle's vibrations were calculated. The search allows one vacancy, within 5.5 Å of the guest, and at most one host atom on a wrong site, so it leaves out clusters of vacancies. This is diffusion through the perfect lattice, while in a real film grain boundaries are often much faster.", "definitions": "The migration barrier is the highest saddle of the lowest path found on which the guest can travel without end, over the defect's lowest form. The pair has to travel as a whole, so the vacancy must also get round the guest, or leave it and come back. A binding energy is positive where the two attract. The activation energies are the highest saddle over the lone guest on its site, with and without the cost of making the vacancy, and hold at low temperature while few guests are paired. But where a vacancy costs less than the binding energy, most guests on these sites are paired in equilibrium, so the one with equilibrium vacancies counts from the pair, and equals the migration barrier. Clusters aren't allowed for. A guest that prefers another sort of site has to pay that difference too. A removed host atom goes to a reservoir at either of two limits. Each is where the host meets that pure element (face-centred cubic Au; face-centred cubic Al) or, if that comes first, where the other element's vacancies cost nothing. Each method has its own limits, which are named as in r²SCAN. These are outer bounds, which ignore antisites, the host's other compounds and any that the guest would form. A relaxation volume is by how much the defect would swell a free crystal, and directions are on the conventional cell's three axes.", "known_errors": "Against measurements, the main method's activation energies with equilibrium vacancies, taken at a pure element's chemical potential or midway between the two and not at these records' narrower limits, were 51% off on average (2.25 eV, and at worst 101% too high, for Mo in MoSi₂) for 10 cases in TiC, ZrC, NbC, NiAl, MoSi₂, TiSi₂, CoSi₂ and TiN, and 9 were too high. That misses our mark for the values. The other functionals erred alike. The cell's size and the search's limits explain a part. The rest, which wasn't tested, is probably that real samples are off stoichiometry, and diffuse by clusters of defects or along boundaries. So diffusion in a real film may be many decades faster. The barrier wasn't checked apart from the other terms. In tests, a final mesh 1.6 times as dense moved 9 barriers by 0.01 eV on average (0.4% of their size, and 0.03 eV at most), and 21 vacancies' formation energies by 0.03 eV on average (1.4% of their size, and 0.13 eV at most). Cells of twice the size moved 14 barriers by 0.09 eV on average (3.0% of their size, and 0.39 eV at most), and 12 vacancies' formation energies by 0.07 eV on average (2.3% of their size, and 0.29 eV at most). VASP in our DFT code's place moved 7 barriers by 0.01 eV on average (0.3% of their size, and 0.02 eV at most), and 4 vacancies' formation energies by 0.01 eV on average (0.3% of their size, and 0.02 eV at most). The search can miss a lower path or form. Of 53 routes that a test searched again, twice as hard and with other potentials, 4 ended with a saddle or a resting form over 0.1 eV lower, and 2 with one that much higher, by up to 23% of the barrier. Binding energies are less sure in proportion. The denser mesh moved 7 of them by 0.03 eV on average (9% of their size, and 0.06 eV at most), and the larger cells moved 10 by 0.04 eV (10%, and 0.14 eV at most).", "host": {"name": "AuAl₂", "structure": "fluorite", "space_group": "Fm-3m (225)", "r²SCAN lattice constants, Å": [6.012, 6.012, 6.012], "r²SCAN bulk modulus, GPa": 118, "supercell": "96 sites, at least 12.02 Å from their images", "formation energy, eV per atom": {"r²SCAN": -0.48, "PBEsol": -0.45, "RPBE": -0.42, "optB86b-vdW": -0.44}, "r²SCAN mean Bader charges, e": {"Au": -3.81, "Al": 1.9}, "r²SCAN chemical potentials, in eV from the pure elements'": {"Au-rich": {"Au": 0.0, "Al": -0.73}, "Al-rich": {"Au": -1.45, "Al": 0.0}}}, "values": {"migration barrier, eV": {"r²SCAN": 1.34, "PBEsol": 1.18, "RPBE": 1.05, "optB86b-vdW": 1.08}, "vacancy's formation energy, eV": {"against pure Al": {"r²SCAN": 1.9, "PBEsol": 1.92, "RPBE": 1.49, "optB86b-vdW": 1.74}, "Au-rich": {"r²SCAN": 1.18, "PBEsol": 1.24, "RPBE": 0.86, "optB86b-vdW": 1.08}, "Al-rich": {"r²SCAN": 1.9, "PBEsol": 1.92, "RPBE": 1.49, "optB86b-vdW": 1.74}}, "activation energy with equilibrium vacancies, eV": {"Au-rich": {"r²SCAN": 2.31, "PBEsol": 2.21, "RPBE": 1.68, "optB86b-vdW": 1.94}, "Al-rich": {"r²SCAN": 3.04, "PBEsol": 2.89, "RPBE": 2.31, "optB86b-vdW": 2.6}}, "binding energy of the lowest pair, eV": {"r²SCAN": 0.2, "PBEsol": 0.21, "RPBE": 0.23, "optB86b-vdW": 0.22}, "activation energy at a fixed concentration of vacancies, eV": {"r²SCAN": 1.14, "PBEsol": 0.97, "RPBE": 0.82, "optB86b-vdW": 0.86}, "r²SCAN binding energy of a pair 5.21 Å apart, partly with the quicker settings, eV": 0.02, "the path's highest hop that moves the guest": {"in which": "the guest moves 2.99 Å", "its top over the lowest pair, eV": {"r²SCAN": 1.34, "PBEsol": 1.18, "RPBE": 1.05, "optB86b-vdW": 1.08}}, "directions": "That barrier is for travel in all three dimensions.", "agreement": "r²SCAN, PBEsol, RPBE and optB86b-vdW put the migration barrier from 1.05 to 1.34 eV, a spread of 22% of r²SCAN's value."}, "rates": {"about": "Each is log₁₀ of a rate in s⁻¹, as ν exp(−E/kT) with that functional's energy. ν is 5.2 THz, the frequency in a sine-shaped well of the limiting hop's r²SCAN height, length and mass. That leaves out the entropy and the number of equivalent hops, which can add two or more decades, and an error of 0.1 eV is 0.75 decades at 400 °C.", "one pair's passages over the highest saddle": {"100 °C": {"r²SCAN": -5.3, "PBEsol": -3.3, "RPBE": -1.4, "optB86b-vdW": -1.8}, "400 °C": {"r²SCAN": 2.7, "PBEsol": 3.9, "RPBE": 4.9, "optB86b-vdW": 4.6}, "800 °C": {"r²SCAN": 6.4, "PBEsol": 7.2, "RPBE": 7.8, "optB86b-vdW": 7.7}}}, "the lowest form, in r²SCAN": {"form": "The guest is on a site of Al, 0.01 Å from its centre. Empty site: Al (3.0 Å from the guest).", "guest's nearest atoms' distances, Å": {"Au": [2.54, 2.54, 2.58, 2.58], "Al": [3.01, 3.01, 3.02, 3.02, 3.03]}, "guest's Bader charge, e": 0.47, "guest's Bader volume, Å³": 17.0, "guest's moment, μB": 0.0, "relaxation volume, Å³": -5.7, "atoms around the guest (x y z from it, Å)": "Au 1.46 -1.47 -1.46; Au -1.46 -1.47 1.46; Au 1.48 1.50 1.48; Au -1.48 1.50 -1.48; Al 0.02 0.00 3.01; Al 3.01 0.00 0.02; Al -3.02 0.00 -0.02; Al -0.02 0.00 -3.02; Al 0.00 3.03 0.00"}, "the highest saddle, in r²SCAN": {"on a hop in which": "the guest moves 2.99 Å", "guest's nearest atoms' distances, Å": {"Au": [2.39, 2.39], "Al": [2.95, 2.95, 2.96, 2.96]}, "guest's Bader charge, e": 0.43, "guest's Bader volume, Å³": 19.2, "guest's moment, μB": 0.0, "relaxation volume, Å³": 0.0, "atoms around the guest (x y z from it, Å)": "Au 1.02 0.00 -2.16; Au -2.16 0.00 1.02; Al 2.49 1.50 -0.53; Al 2.49 -1.50 -0.53; Al -0.53 -1.50 2.49; Al -0.53 1.50 2.49; Au 0.97 -2.95 0.98; Au 0.97 2.95 0.98"}, "path": {"about": "Energies here are r²SCAN's with the quicker settings, over form A, which is the lowest with the final ones. These hops can be repeated without end, and each round advances the guest by 2.13 Å along [0 1 1] on average.", "forms": {"A": {"energy, eV": 0.0, "form": "The guest is on a site of Al, 0.01 Å from its centre. Empty site: Al (3.0 Å from the guest)."}, "B": {"energy, eV": 0.15, "form": "The guest is on a site of Al, 0.01 Å from its centre. Empty site: Al (4.2 Å from the guest)."}}, "hops": [{"from": "A", "to": "B", "in which": "an atom of Al moves 2.99 Å", "top, eV": 1.22}, {"from": "B", "to": "A", "in which": "an atom of Al moves 2.99 Å", "top, eV": 1.22}, {"from": "A", "to": "A", "in which": "the guest moves 2.99 Å", "top, eV": 1.4}]}, "run_times": ["r²SCAN relaxation of the perfect supercell, in our DFT code (96 atoms): 43 s on 16 vCPUs (AMD EPYC).", "r²SCAN single points at the full cutoff, on the fine mesh with a search for lower electronic states, and on the coarse mesh, in our DFT code, 6 runs (95 to 96 atoms): 24 to 30 s each on one H100.", "single points in PBEsol, RPBE, optB86b-vdW, in our DFT code, 4 runs (95 to 96 atoms): 11 to 16 s each on one H100.", "relaxations of a reference crystal or molecule in each functional, in our DFT code, 8 runs (1 to 8 atoms): 5 to 14 s each on 8 vCPUs (AMD EPYC, Intel Xeon).", "a search for forms and paths with the learned potential PET-MAD-S 1.6, which only proposes structures (95 atoms): 630 s on 8 vCPUs (AMD EPYC).", "a stretch of the search for the lowest path, which is many r²SCAN relaxations and elastic bands, in our DFT code (95 atoms): 141 s on one H100.", "a search for single sites' forms with the learned potential PET-MAD-S 1.6, which only proposes structures, 2 runs (95 to 96 atoms): 74 to 202 s each on 4 vCPUs (Intel Xeon).", "r²SCAN relaxations of one site, in our DFT code, 2 runs (95 to 96 atoms): 62 to 123 s each on 8 vCPUs (AMD EPYC, AMD EPYC 9755)."]}